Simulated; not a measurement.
{"formula": "CsYCr2O8", "space_group": "P-3m1", "property": "relaxed structure and formation energy", "method": {"name": "r²SCAN", "program": "dft", "known_error": "On oxides and halides in our tests, it missed measured formation enthalpies by 0.07 eV per atom and volumes by 1% on average. Its competing phases and elements may have used any of our builds. Put on one zero, their energies agreed within 0.13 meV per atom in nine of ten, but about one magnetic run in fifty ended in another state."}, "notes": ["A learned potential took the relaxation's first steps, and DFT finished it. No distortion of lower symmetry was looked for, except any that an order of spins or orbitals brings, so the crystal may be unstable against one.", "The hull is built from a list of measured and predicted phases of these elements, in the same method. Most of those were relaxed by a learned potential and then loosely by DFT, which in a few left the potential's cell as it was.", "In our tests the cohesive energies of 22 transition metals missed by 0.4 eV per atom on average, and a compound carries its elements' errors in proportion.", "A label such as O1 counts that element's sites, in the structure's order.", "Our list of phases has no other structure of this formula, so none was compared.", "In a chromate or an alkali metal's vanadate, the gap in r²SCAN can be too wide, as four were by 15 to 23% in our tests."], "values": {"formation_energy_eV_per_atom": -2.421, "energy_above_hull_meV_per_atom": 0, "cohesive_energy_eV_per_atom": 5.3, "band_gap_eV": 2.92, "gap_is_direct": true, "least_direct_gap_eV": 2.92, "density_g_per_cm3": 3.18, "volume_Å3_per_atom": 19.72, "magnetic_order": "none", "dimensions_of_bonding": 3, "is_polar": false, "nearest_neighbours_Å": {"Cr–O": 1.6, "Y–O": 2.24, "Cs–O": 3.26}, "neighbours": {"Cs": "12 O (6 at 3.26 and 6 at 3.38 Å)", "Y": "6 O at 2.24 Å [YO₆ octahedron, angles 86 to 94°]", "Cr": "4 O (1 at 1.60 and 3 at 1.65 Å) [CrO₄ tetrahedron]", "O1": "1 Cr at 1.60 Å and 3 Cs at 3.38 Å", "O2": "1 Cr at 1.65 Å, 1 Y at 2.24 Å and 1 Cs at 3.26 Å"}, "shortest_distances_of_other_pairs_Å": {"Y–Cr": 3.84, "Cs–Cr": 3.99}, "lowest_mixture_of_other_formulas": [{"formula": "Y2Cr3O12", "space_group": "Pba2", "share_of_atoms": 0.708, "formation_energy_eV_per_atom": -2.49, "structure_is_by_analogy": true}, {"formula": "Cs2CrO4", "space_group": "Pnma", "share_of_atoms": 0.292, "formation_energy_eV_per_atom": -2.168, "structure_is_from": "the Materials Project"}], "energy_above_that_mixture_meV_per_atom": -25}, "structure": {"cell": {"a": 5.756, "c": 8.248}, "sites": [["Cs", "1a", 0, 0, 0], ["Y", "1b", 0, 0, 0.5], ["Cr", "2d", "1/3", "2/3", 0.2674], ["O", "2d", "1/3", "2/3", 0.0738], ["O", "6i", 0.1767, 0.8233, 0.3326]], "relaxed_in": "r²SCAN", "before_relaxation": {"source": "a calculated one from the Alexandria database", "space_group": "P-3m1", "cell": {"a": 5.829, "c": 8.468}, "sites": [["Cs", "1a", 0, 0, 0], ["Y", "1b", 0, 0, 0.5], ["Cr", "2d", "1/3", "2/3", 0.2717], ["O", "2d", "1/3", "2/3", 0.0799], ["O", "6i", 0.1762, 0.8238, 0.3361]]}}, "notes_on_the_results": {"notes": ["Through its 6 O, Y shares corners with 6 Cr. Through its 4 O, Cr shares corners with 3 Y. That count leaves out Cs.", "The formation energy is relative to bcc Cs, hcp Y (ferromagnetic in r²SCAN, unlike the real metal; the moments lower that metal by about 40 meV per Y atom), antiferromagnetic bcc Cr and O₂ molecules.", "No moments survive from a start with parallel spins.", "The band gap is direct, at Γ."]}, "run_times": {"relaxation_and_ground_state": ["The learned potential PET-OMat, first guess at the structure, which DFT may not use (12 atoms): 8 s on 4 vCPUs (Intel Xeon).", "r²SCAN single point, 2 runs (12 atoms): 8 s (48 k-points, spin-polarised) and 9 s (240 k-points) on 4 vCPUs (AMD EPYC).", "r²SCAN relaxation (12 atoms, 48 k-points, 6 steps): 21 s on 4 vCPUs (Intel Xeon).", "r²SCAN single point with band energies, 2 runs (12 atoms, 48 k-points): 6 s (bands at 4 k-points) and 14 s (bands at 63 k-points) on 4 vCPUs (AMD EPYC).", "Together these used 4.4 vCPU-minutes."]}}